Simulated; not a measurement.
{"property": "adsorption energy", "adsorbate": "C2H6", "adsorbate_name": "ethane", "adsorbate_formula": "C2H6", "surface": "Mo(110), with half a layer of O in threefold hollows (2×1)", "series": ["Adsorption of ethyl compounds, EtX, on Mo(110), with half a layer of O in threefold hollows (2×1), changing the head group X", "Adsorption of C2H6 on metals with adsorbed O, changing the metal, with its usual cover of O", "Adsorption of C2H6 on the metals, nitrides and oxides that meet in selective deposition, changing the surface"], "definition": "The energy of the slab with one adsorbate, less those of the relaxed clean slab and the free adsorbate, so that a negative one means binding. It has no zero-point, thermal or spin–orbit term.", "method": "Plane-wave PAW DFT, with a dipole correction and Gaussian smearing of 0.2 eV, extrapolated to none. r²SCAN+rVV10 relaxed the slabs at a cutoff of 570 eV with a Γ-centred 3×3 mesh. rev-vdW-DF2 and vdW-DF2 each relaxed the lowest structure and its references again, with no search of its own (so a looser form may be lower in it) and with the slab scaled to its own lattice, at 510 eV (570 for vdW-DF2). The free adsorbate is in a box, at Γ with 0.01 eV of smearing. The DFT code's cutoffs are the middle of a smooth edge, and its single points have its search for lower electronic states. The slab's runs have no spin.", "slab": "The slab was cut from the bulk crystal, with 4 atomic layers. The lowest 2 are held at the bulk's places. Its cell has 64 Mo and 8 O, and one adsorbate on one side, which is 0.89 per nm².", "search": "The learned potential PET-MAD with D3 and another learned potential proposed poses from 240 starts and 48 further moves. DFT took a few steps in 10 trials, and went on to relax 4. The search was for the whole molecule, and didn't look for its reactions, whose products may lie much lower. Starts were put in contact, so a barrier may lie between the gas and a structure here.", "known_errors": "This sort of face wasn't checked against measurements. On others r²SCAN+rVV10 mostly bound small adsorbates too strongly, with mean errors of 23% for atoms, radicals and CO on bare metals, 31% for other molecules there and 41% on bare conducting compounds. Against the RPA on its own structures, on Cu, Ru, Mo and TiN, r²SCAN+rVV10 bound molecules more strongly by 0.42 eV on average (44%, in 38 cases), and atoms and radicals by 0.45 eV (12%, in 17). rev-vdW-DF2 did so by 21% and 13%. In 70 random cases, two searches that were at least as thorough as this one differed by over 0.05 eV in five (by up to 1.2 eV, or about 50%), and in a sixth only one of them found a minimum with the molecule whole. So a lower structure is missed in a few per cent or more. In 25 cases, 1.3 to 2 times the area moved the energy by 0.02 eV on average (1%), and 0.19 at most. On ten metallic faces two more held layers moved CO's and O's energies by 0.06 eV on average (2%), and by 0.13 at most.", "notes": ["The pattern of O is borrowed from W(110)."], "adsorption_energy_eV": {"r²SCAN+rVV10": -0.34, "rev-vdW-DF2": -0.27, "vdW-DF2": -0.25}, "agreement": "The 3 functionals agree on the sign. They span 0.09 eV, or 26% of r²SCAN+rVV10's value.", "in_r²SCAN+rVV10": {"geometry": {"about": "A bond here is a distance within 0.4 Å of the sum of two covalent radii, or 0.3 Å with H.", "binding": "No atom of it is within bonding distance of the surface, and it has no ordinary hydrogen bond.", "pair_that_comes_nearest_to_a_bond_ang": {"adsorbate H to surface Mo": 2.74}, "height_of_its_lowest_C_over_the_outermost_O_ang": 2.31, "its_most_changed_bonds_free_and_adsorbed_ang": {"C–H": [[1.091, 1.102], [1.091, 1.099], [1.091, 1.092], [1.091, 1.091]], "C–C": [[1.522, 1.518]]}, "largest_move_in_the_slab_but_for_H_ang": {"O": 0.02}, "shortest_distance_to_its_periodic_images_ang": 8.34}, "parts_of_the_energy_eV": {"straining_the_slab": 0.0, "straining_the_adsorbate": 0.01, "joining_the_two_in_those_shapes": -0.35}, "rVV10's_term_within_the_whole_eV": -0.23, "bader_charges_e": {"net_on_the_adsorbate's_atoms": -0.01}, "dipole_of_the_free_adsorbate_debye": 0.0, "work_function_clean_and_covered_eV": [5.17, 4.9], "d_band_centre_of_the_clean_site_from_the_fermi_level_eV": {"Mo": -0.37}, "structure": {"about": "In Å, from the slab's nearest atom, with z along the outward normal.", "cell_ang": [[10.891, 0.0, 0.0], [-3.63, 10.268, 0.0], [0.0, 0.0, 29.0]], "adsorbate": ["C -0.42 -0.79 3.48", "C -0.53 -2.30 3.54", "H 0.61 -0.45 3.48", "H -0.95 -0.32 4.31", "H -0.89 -0.39 2.56", "H -0.11 -2.69 4.46", "H 0.02 -2.77 2.71", "H -1.57 -2.64 3.46"], "nearest_atoms_of_the_slab": ["Mo 0.00 0.00 0.00", "O 1.43 0.85 1.17", "Mo 0.91 -2.57 -0.01", "O -2.22 -4.30 1.17", "O -3.12 -1.73 1.17", "O 2.32 -1.73 1.17", "Mo -2.60 -0.11 0.05", "Mo -1.69 -2.68 0.05", "O -4.03 0.83 1.17", "Mo -0.78 -5.24 0.05", "O 3.23 -4.30 1.17"]}}, "as_the_other_functionals_relaxed_it": {"rev-vdW-DF2": {"lattice_longer_by_percent": 0.1, "distance_from_its_H_to_Mo_ang": 2.7}, "vdW-DF2": {"lattice_longer_by_percent": 2.7, "distance_from_its_H_to_Mo_ang": 3.02}}, "orbital_levels_from_the_vacuum_eV": {"about": "An empty level within 1.2 eV of the vacuum is left out.", "r²SCAN+rVV10": {"free_adsorbate": {"highest_filled": -8.42}}}, "runs_below": "They are those on the slab with its adsorbate, and any that ran out of memory. The references' had like inputs, and are left out with their warnings. The first steps were stopped after six on purpose, which the DFT code can call a failure.", "run_times": ["relaxations with a learned potential, and not DFT (80 atoms): 14 s on one shared H100.", "search for poses with the learned potential PET-MAD-S 1.6.0 and D3 (80 atoms): 567 s on 16 vCPUs (Intel Xeon).", "r²SCAN+rVV10 first steps from several poses in the DFT code, 3 runs (80 atoms): 984 to 3,888 s each on 8 vCPUs (AMD EPYC, Intel Xeon).", "r²SCAN+rVV10 relaxation, 4 runs (80 atoms): 155 to 2,239 s each on 8 vCPUs (AMD EPYC, Intel Xeon).", "r²SCAN+rVV10 single point, 4 runs (80 atoms): 191 to 698 s each on 16 vCPUs (AMD EPYC, Intel Xeon).", "run in the DFT code that needed more memory, 2 runs: 353 to 570 s each on 8 vCPUs (AMD EPYC).", "rev-vdW-DF2 relaxation (80 atoms): 1,437 s on 8 vCPUs (AMD EPYC).", "rev-vdW-DF2 single point (80 atoms): 58 s on 16 vCPUs (AMD EPYC).", "vdW-DF2 relaxation (80 atoms): 571 s on 16 vCPUs (AMD EPYC).", "vdW-DF2 single point (80 atoms): 100 s on 16 vCPUs (Intel Xeon)."]}